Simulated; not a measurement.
{"material": "AlN with Y on 16.7% of the cation sites, with the dopants filling adjacent basal planes in turn, stress-free", "wanted": "its permittivity, stiffness and piezoelectric constants", "series": ["AlN with 8 Y on cation sites, in a cell of 48 formula units, stress-free: the dopants' arrangement changes", "AlN with 8 X on cation sites, in a cell of 48 formula units, with the dopants filling adjacent basal planes in turn, stress-free: the element X changes", "AlN with n Y on cation sites, in a cell of 48 formula units, with the dopants filling adjacent basal planes in turn, stress-free: the number n changes"], "method": "Plane-wave PAW DFT in our DFT code, at 0 K, in a neutral periodic cell of 48 formula units, Al40Y8N48, with a smooth cutoff centred at 570 eV (510 in HSE06). Structures were searched with the learned potential PET-MAD, and relaxed on the forces of r²SCAN+rVV10. The cell's a and c are relaxed, and it keeps its hexagonal shape. Values in r²SCAN, PBEsol, LDA and HSE06 are each relaxed again in that functional, on its own lattice. Gaps are between the last filled and the first empty level on four k-points that include Γ, after a search for lower electronic states. Optical permittivities and Born charges are by perturbation theory, on k-points that our DFT code refines. The ions' harmonic response, the stiffness and the Berry phases are by finite differences on the k-point (¼, ¼, ¼), and in HSE06 on those four points.", "definitions": "Permittivities are relative and at fixed strain, stiffnesses are at fixed field, and piezoelectric constants are the proper ones. All are those of one domain, with no part from moving walls, hopping defects or a change of phase. Axis 3 is c, from a cation to the anion that it bonds along c, and the tensors are averaged about it. d33f = e33/C33 and e31f = e31 − e33·C13/C33 are a clamped film's, kt² = e33²/(e33² + ε₀·ε33·C33), and the sound speed is the longitudinal one at open circuit. The effective polar frequency is that at which one vibration with all the Born charges' strength would give the ions' part of the permittivity. The shifts are means along axis 3, for a field or a strain along it, and linearity is tested only there. Coordinations are Hoppe's effective ones.", "known_errors": ["Mean errors of r²SCAN+rVV10 against measurements at room temperature, with marks that were set beforehand: undoped wurtzites' stiffness, 5% on 15 values (mark 10%); undoped wurtzites' piezoelectric constants, 17% on 6 values (mark 20%); undoped wurtzites' static permittivity, 8% on 5 values (mark 15%); AlScN's stiffness, 5% on 14 values (mark 10%) and 8% on 6 changes with doping (mark 50%); AlScN's piezoelectric constants e, 10% on 11 values (mark 20%) and 22% on 2 changes with doping (mark 50%); AlScN's piezoelectric constants d, 13% on 7 values (mark 30%); d33 in wurtzite alloys other than AlScN, 57% on 4 values (mark 30%), which misses; their gain in d33, 37% on 6 changes with doping (mark 50%); AlN alloys' coupling, 36% on 7 values (mark 30%) and 65% on 2 changes with doping (mark 50%), which misses; AlN alloys' sound speed, 6% on 5 values (mark 7%) and 20% on 3 changes with doping (mark 50%); AlN alloys' static permittivity, 19% on 8 values (mark 20%); wurtzites' optical permittivity, 12% on 11 values (mark 10%) and 37% on 5 changes with doping (mark 50%), which misses.", "For AlN and its alloys alone, the sizes were off by these amounts: static permittivity −35 to +15% (9 values); constants e −13 to +24% (14 values); constants d −22 to +28% (9 values); coupling −4 to +94% (7 values); stiffness −16 to +14% (19 values); optical permittivity −6 to −3% (3 values).", "Most alloys' measured values are films' or resonators', and laboratories differ by up to about half, so that error may not all be the method's. Strained films, GaN's piezoelectric constants and hosts other than AlN, GaN and ZnO weren't checked against measurements.", "Against denser k-meshes, in three alloys, the semilocal permittivities, stiffnesses and e33 moved by 0.2% at most, and the shears' e by under 2%.", "In 8 polar cells VASP, along our DFT code's patterns of shifts, differed on average by 12.6% in the ions' part of ε33, 1.2% in e33 and 0.3% in C33.", "In 12 nitride alloys, the standard deviation between two or three quasi-random arrangements was 0 to 8% in e33, 1 to 12% in d33f and 0 to 5% in ε33."], "phases": {"wurtzite": {"static_permittivity_33": {"r²SCAN+rVV10": 10.1, "r²SCAN": 10.14, "PBEsol": 10.82, "LDA": 10.57, "HSE06": 10.01}, "static_permittivity_11": {"r²SCAN+rVV10": 9.61, "r²SCAN": 9.63, "PBEsol": 10.14, "LDA": 9.94, "HSE06": 9.41}, "optical_permittivity_33": {"r²SCAN+rVV10": 4.79, "r²SCAN": 4.76, "PBEsol": 5.24, "LDA": 5.16, "HSE06": 4.62}, "optical_permittivity_11": {"r²SCAN+rVV10": 4.92, "r²SCAN": 4.9, "PBEsol": 5.39, "LDA": 5.33, "HSE06": 4.71}, "e33_C_per_m2": {"r²SCAN+rVV10": 1.32, "r²SCAN": 1.27, "PBEsol": 1.42, "LDA": 1.48, "HSE06": 1.33}, "e31_C_per_m2": {"r²SCAN+rVV10": -0.44, "r²SCAN": -0.43, "PBEsol": -0.47, "LDA": -0.49, "HSE06": -0.46}, "e15_C_per_m2": {"r²SCAN+rVV10": -0.64, "r²SCAN": -0.61, "PBEsol": -0.59, "LDA": -0.61, "HSE06": -0.6}, "d33_pm_per_V": {"r²SCAN+rVV10": 6.2, "r²SCAN": 5.9, "PBEsol": 7.4, "LDA": 7.4, "HSE06": 6.4}, "d31_pm_per_V": {"r²SCAN+rVV10": -2.6, "r²SCAN": -2.5, "PBEsol": -3.1, "LDA": -3.1, "HSE06": -2.7}, "d15_pm_per_V": {"r²SCAN+rVV10": -12.9, "r²SCAN": -11.8, "PBEsol": -11.6, "LDA": -11.9, "HSE06": -10.9}, "d33f_pm_per_V": {"r²SCAN+rVV10": 4.25, "r²SCAN": 4.1, "PBEsol": 4.95, "LDA": 4.91, "HSE06": 4.33}, "e31f_C_per_m2": {"r²SCAN+rVV10": -0.93, "r²SCAN": -0.89, "PBEsol": -1.03, "LDA": -1.07, "HSE06": -0.95}, "thickness_coupling_kt2_percent": {"r²SCAN+rVV10": 5.9, "r²SCAN": 5.5, "PBEsol": 6.8, "LDA": 7.2, "HSE06": 6.1}, "C33_GPa": {"r²SCAN+rVV10": 311, "r²SCAN": 310, "PBEsol": 287, "LDA": 301, "HSE06": 307}, "C11_GPa": {"r²SCAN+rVV10": 317, "r²SCAN": 316, "PBEsol": 298, "LDA": 312, "HSE06": 317}, "C12_GPa": {"r²SCAN+rVV10": 121, "r²SCAN": 118, "PBEsol": 117, "LDA": 124, "HSE06": 121}, "C13_GPa": {"r²SCAN+rVV10": 115, "r²SCAN": 112, "PBEsol": 113, "LDA": 119, "HSE06": 115}, "C44_GPa": {"r²SCAN+rVV10": 49, "r²SCAN": 52, "PBEsol": 51, "LDA": 51, "HSE06": 55}, "sound_speed_along_c_km_per_s": {"r²SCAN+rVV10": 9.44, "r²SCAN": 9.42, "PBEsol": 9.13, "LDA": 9.26, "HSE06": 9.4}, "gap_eV": {"r²SCAN+rVV10": 3.29, "r²SCAN": 3.32, "PBEsol": 2.74, "LDA": 2.89, "HSE06": 4.06}, "lattice_constants_A": {"r²SCAN+rVV10": [3.205, 5.171], "r²SCAN": [3.21, 5.179], "PBEsol": [3.212, 5.167], "LDA": [3.186, 5.129], "HSE06": [3.208, 5.161]}, "what_explains_them_in_r²SCAN+rVV10": {"c_over_a": 1.614, "mean_u": 0.3801, "least_and_most_buckling_of_a_column_A": [0.48, 0.72], "volume_per_cation_site_A3": 23.0, "density_g_per_cm3": 3.705, "by_element": {"Al": {"coordination": 4.0, "bond_A": 1.915, "bader_charge_e": 2.49, "born_charge_11_33_e": [2.57, 2.76], "shift_against_N_pm_per_MV_per_cm": 0.24, "shift_against_N_pm_per_percent_of_strain": 0.82}, "Y": {"coordination": 3.9, "bond_A": 2.148, "bader_charge_e": 1.89, "born_charge_11_33_e": [3.36, 2.74], "shift_against_N_pm_per_MV_per_cm": 0.25, "shift_against_N_pm_per_percent_of_strain": 1.51}, "N": {"coordination": 3.8, "bond_A": 1.934, "bader_charge_e": -2.39, "born_charge_11_33_e": [-2.7, -2.75]}}, "largest_shear_stress_that_the_held_shape_leaves_GPa": 0.3, "effective_polar_frequency_11_33_per_cm": [585, 566], "ions'_part_of_the_permittivity_33": {"linear": 5.31, "between fields of ±1 MV/cm": 5.31}, "with_the_ions_clamped": {"e33_C_per_m2": -0.52, "C33_GPa": 407}, "ions'_part_of_e33_C_per_m2": {"linear": 1.84, "between strains of ±0.5%": 1.84}}}}, "changes": {"from": "AlN with Y on 16.7% of the cation sites, stress-free", "the wurtzite phase's static permittivity along c": {"r²SCAN+rVV10": -1.25, "r²SCAN": -1.26, "PBEsol": -1.3, "LDA": -1.26, "HSE06": -1.33, "methods_agree_on_the_sign": "yes"}, "the wurtzite phase's e33, in C/m²": {"r²SCAN+rVV10": -0.47, "r²SCAN": -0.47, "PBEsol": -0.49, "LDA": -0.5, "HSE06": -0.5, "methods_agree_on_the_sign": "yes"}, "the wurtzite phase's d33 with its plane clamped, in pm/V": {"r²SCAN+rVV10": -1.9, "r²SCAN": -1.88, "PBEsol": -2.23, "LDA": -2.21, "HSE06": -2.05, "methods_agree_on_the_sign": "yes"}, "the wurtzite phase's thickness coupling kt², in %": {"r²SCAN+rVV10": -4.0, "r²SCAN": -3.8, "PBEsol": -4.5, "LDA": -4.6, "HSE06": -4.3, "methods_agree_on_the_sign": "yes"}, "the wurtzite phase's C33, in GPa": {"r²SCAN+rVV10": 20, "r²SCAN": 19, "PBEsol": 22, "LDA": 23, "HSE06": 20, "methods_agree_on_the_sign": "yes"}}, "r²SCAN+rVV10_structure_of_the_wurtzite_phase": {"cell_A": [[9.615, 0.0, 0.0], [0.0, 11.102, 0.0], [0.0, 0.0, 10.342]], "fractional_positions": {"Al": "0.0005 0.0095 0.9912; 0.1606 0.2467 0.9919; 0.9995 0.1667 0.2456; 0.1667 0.4152 0.2660; 0.9998 0.0043 0.4999; 0.1633 0.2475 0.4995; 0.9994 0.1676 0.7457; 0.1625 0.4109 0.7357; 0.0002 0.6655 0.2741; 0.1656 0.9180 0.2665; 0.9972 0.4963 0.4990; 0.1655 0.7524 0.5020; 0.0003 0.6646 0.7316; 0.1629 0.9220 0.7365; 0.3327 0.1682 0.2647; 0.5005 0.4181 0.2645; 0.3324 0.0018 0.5023; 0.5004 0.2512 0.5010; 0.3297 0.1700 0.7376; 0.5021 0.4192 0.7369; 0.3329 0.6668 0.2740; 0.4997 0.9163 0.2741; 0.3321 0.4981 0.5019; 0.5015 0.7483 0.5035; 0.3313 0.6675 0.7329; 0.5029 0.9173 0.7336; 0.8351 0.2484 0.9923; 0.6672 0.1676 0.2664; 0.8300 0.4150 0.2570; 0.6691 0.0009 0.4998; 0.8361 0.2498 0.4988; 0.6720 0.1675 0.7349; 0.8290 0.4128 0.7413; 0.6687 0.4948 0.9900; 0.6672 0.6652 0.2657; 0.8358 0.9161 0.2664; 0.6679 0.4980 0.5009; 0.8331 0.7502 0.5024; 0.6689 0.6616 0.7372; 0.8381 0.9200 0.7363", "Y": "0.9916 0.4879 0.0026; 0.1605 0.7593 0.0014; 0.3311 0.0072 0.9993; 0.5084 0.2557 0.9968; 0.3258 0.4953 0.9974; 0.5048 0.7433 0.9991; 0.6798 0.0043 0.0043; 0.8378 0.7495 0.9975", "N": "0.0000 0.9980 0.1872; 0.1682 0.2512 0.1876; 0.9992 0.1672 0.4322; 0.1658 0.4129 0.4485; 0.9997 0.0063 0.6809; 0.1620 0.2464 0.6807; 0.9974 0.1702 0.9381; 0.1581 0.3946 0.9149; 0.0002 0.5001 0.2215; 0.1663 0.7495 0.2236; 0.9995 0.6653 0.4560; 0.1641 0.9198 0.4490; 0.9959 0.4956 0.6841; 0.1653 0.7542 0.6847; 0.0039 0.6578 0.9106; 0.1492 0.9346 0.9162; 0.3340 0.9999 0.2204; 0.5003 0.2505 0.2175; 0.3317 0.1687 0.4480; 0.5013 0.4179 0.4478; 0.3333 0.0022 0.6868; 0.5007 0.2506 0.6869; 0.3184 0.1824 0.9187; 0.5130 0.4301 0.9172; 0.3327 0.5012 0.2193; 0.4993 0.7502 0.2215; 0.3326 0.6662 0.4562; 0.4999 0.9164 0.4563; 0.3304 0.4974 0.6864; 0.5029 0.7478 0.6869; 0.3273 0.6692 0.9121; 0.5072 0.9185 0.9137; 0.6665 0.9994 0.2247; 0.8304 0.2493 0.1864; 0.6689 0.1688 0.4491; 0.8299 0.4138 0.4405; 0.6702 0.0012 0.6834; 0.8380 0.2498 0.6815; 0.6880 0.1733 0.9142; 0.8122 0.4016 0.9258; 0.6658 0.5004 0.1885; 0.8347 0.7489 0.2192; 0.6678 0.6637 0.4486; 0.8372 0.9173 0.4487; 0.6686 0.4974 0.6808; 0.8324 0.7514 0.6866; 0.6749 0.6450 0.9173; 0.8564 0.9262 0.9164"}}, "run_times": ["one phase's search with PET-MAD, and its r²SCAN+rVV10 relaxations in our DFT code, 2 runs (96 atoms): 242 to 342 s each on 8 vCPUs (Intel Xeon).", "r²SCAN+rVV10 relaxations and responses to fields and strains, for 1 phase, in our DFT code (96 atoms): 841 s on 16 vCPUs (Intel Xeon).", "the phases relaxed again in r²SCAN, in our DFT code, with steps from PET-MAD (96 atoms): 61 s on 8 vCPUs (Intel Xeon).", "r²SCAN relaxations and responses to fields and strains, for 1 phase, in our DFT code (96 atoms): 383 s on 16 vCPUs (AMD EPYC).", "the phases relaxed again in PBEsol, in our DFT code, with steps from PET-MAD (96 atoms): 39 s on 8 vCPUs (AMD EPYC 9755).", "PBEsol relaxations and responses to fields and strains, for 1 phase, in our DFT code (96 atoms): 756 s on 16 vCPUs (Intel Xeon).", "the phases relaxed again in LDA, in our DFT code, with steps from PET-MAD (96 atoms): 51 s on 8 vCPUs (Intel Xeon).", "LDA relaxations and responses to fields and strains, for 1 phase, in our DFT code (96 atoms): 412 s on 16 vCPUs (AMD EPYC 9755).", "HSE06 relaxations and responses to fields and strains, for 1 phase, in our DFT code (96 atoms): 126 s on one H100."]}